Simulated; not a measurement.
{"formula": "SnGe2F6", "space_group": "C2/c", "property": "Bader charges", "method": {"name": "r²SCAN+rVV10, with Bader's analysis of the density", "program": "our DFT code", "known_error": "In our tests on over 100 crystals, our DFT code's and VASP's mean charges of an element differed by 0.01 e in the median, and by about 0.3 e at most, in perchlorates, where our DFT code's match a calculation with all the electrons."}, "notes": ["A Bader charge is not an oxidation state: in a salt it's usually smaller, and in an alloy it also counts how the atoms share the space.", "Our own script averages the atoms' charges, and gives any maximum of the density on a bond between two like atoms of a non-metal or metalloid to those atoms.", "The values leave out spin–orbit coupling.", "The remaining notes are on the crystal's structure and ground state.", "The gap of a halide in r²SCAN+rVV10 is typically 25 to 35% too narrow, by our tests."], "caution": "The crystal's structure or ground state is in some doubt; see the notes after the results.", "values": {"mean_charges_e": {"Sn": 1.66, "Ge": 1.5, "F": -0.78}, "mean_basin_volumes_Å3": {"Sn": 20.5, "Ge": 18.8, "F": 14.2}}, "structure": {"cell": {"a": 10.652, "b": 9.67, "c": 7.577, "beta": 132.75}, "sites": [["Sn", "4e", 0, 0.1089, 0.25], ["Ge", "8f", 0.1555, 0.3749, 0.0901], ["F", "8f", 0.1058, 0.0701, 0.7139], ["F", "8f", 0.2062, 0.4032, 0.3788], ["F", "8f", 0.2293, 0.1965, 0.183]], "relaxed_in": "r²SCAN+rVV10", "starting_structure": "a calculated one from the Alexandria database"}, "ground_state": {"method": "r²SCAN+rVV10", "program": "our DFT code", "energy_above_hull_meV_per_atom": 81, "magnetic_order": "none"}, "notes_on_the_results": {"notes": ["The remaining notes are on the crystal's structure and ground state.", "Started from a learned potential's guess instead, DFT relaxes the crystal into another form, with space group C2/c and 17.38 Å³ per atom, which is 10 meV per atom lower, and which the energy above the hull doesn't count."]}, "run_times": {"this_property": ["Our DFT code, r²SCAN+rVV10 single point with Bader charges (18 atoms, 144 k-points): 13 s on 16 vCPUs (AMD EPYC)."]}}